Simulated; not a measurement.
{"series": "CHCHC* → CHC* + CH* on CsCl-type RuSi(110)", "what_changes": "the layer that covers the face", "about": "These values are gathered from the members' own records, and the series may have further members that aren't given here. A pair of members is compared in the methods that have both. The methods disagree on it if two put it in opposite orders, each by more than any stated margin, and it's otherwise too close to tell if one is within that margin. Signs are counted likewise. A percentage is null where the mean size is within the margin. Agreement between methods doesn't show that they're right.", "quantities": [{"quantity": "the top above the reactants, in eV", "methods_and_checks": ["Plane-wave PAW DFT. rev-vdW-DF2 made the structures and vibrations, from starts that learned potentials proposed, and r²SCAN+rVV10, optB88-vdW and RPBE are single points on those structures. optB88-vdW is close kin to rev-vdW-DF2, so their agreement shows little. RPBE has no dispersion, so it binds large fragments too weakly, to the slab and to each other. A star marks what is adsorbed. Energies are electronic, with no zero-point energy unless they say so. PET-MAD ran with D3 dispersion. A covered cell keeps its whole layer, and no barrier to getting through that is counted. Against 15 barriers of small molecules on Ru, Rh, Ir and NiAl, derived from measurements (three are those of functionals that match molecular beams, one of them RPBE), the mean absolute error was 0.41 eV (46% of the mean size) in rev-vdW-DF2, 0.50 (55%) in r²SCAN+rVV10, 0.35 (39%) in optB88-vdW and 0.16 (18%) in RPBE. On average rev-vdW-DF2 put the 7 from the gas 0.56 eV (77%) too low, the 5 splittings on the surface 0.29 eV (31%) too low and the 3 recombinations 0.28 eV (22%) too high. In rev-vdW-DF2, 29 differences between them of over 0.2 eV (0.87 on average) were 58% off, and 86% had the right sign. So rev-vdW-DF2 missed our pass mark (0.2 eV and 25%, with differences under 50% off and 85% right in sign). RPBE met it. Trends between faces are barely tested. No measured case had a halogen, a precursor or a large ligand, or was on Mo or a silicide. That check is of clean faces. Among spectators only two values were checked, water's binding among O on Ru and CO's barrier to burning among O on Rh (with 0.44 of a layer, against the measured 0.5), and the mean absolute error was 0.18 eV (20% of the mean size) in rev-vdW-DF2, 0.33 (37%) in r²SCAN+rVV10, 0.18 (21%) in optB88-vdW and 0.27 (30%) in RPBE. These are too few for a pass."], "members": [{"member": "none", "rev-vdW-DF2": 1.49, "r²SCAN+rVV10": 1.5, "optB88-vdW": 1.61, "RPBE": 1.64}, {"member": "Si*, 14 in the cell, or 14.4 a nm²", "note": "Its own record lists doubts.", "rev-vdW-DF2": 2.0, "r²SCAN+rVV10": 2.2, "optB88-vdW": 2.03, "RPBE": 2.1}], "agreement": {"margin": 0.05, "all methods but RPBE": {"on_each_member's_sign": {"agree": 2, "disagree": 0}, "on_each_pair's_order": {"agree": 1, "disagree": 0}}, "all methods": {"on_each_member's_sign": {"agree": 2, "disagree": 0}, "on_each_pair's_order": {"agree": 1, "disagree": 0}}, "r²SCAN+rVV10 against rev-vdW-DF2": {"on_each_member's_sign": {"agree": 2, "disagree": 0}, "on_each_pair's_order": {"agree": 1, "disagree": 0}, "mean_difference": 0.105, "mean_absolute_difference_as_percent_of_the_mean_size": 6.0, "mean_absolute_difference_in_changes_between_members_as_percent_of_their_mean_size": 37.3}, "optB88-vdW against rev-vdW-DF2": {"on_each_member's_sign": {"agree": 2, "disagree": 0}, "on_each_pair's_order": {"agree": 1, "disagree": 0}, "mean_difference": 0.075, "mean_absolute_difference_as_percent_of_the_mean_size": 4.3, "mean_absolute_difference_in_changes_between_members_as_percent_of_their_mean_size": 17.6}, "RPBE against rev-vdW-DF2": {"on_each_member's_sign": {"agree": 2, "disagree": 0}, "on_each_pair's_order": {"agree": 1, "disagree": 0}, "mean_difference": 0.125, "mean_absolute_difference_as_percent_of_the_mean_size": 7.2, "mean_absolute_difference_in_changes_between_members_as_percent_of_their_mean_size": 9.8}}}]}